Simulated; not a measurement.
{"molecule": "LaF3", "what": "The cross section and rate for the ionisation of lanthanum trifluoride by electrons, with its polarisability, in the gas", "formula": "F3La", "about": "Each species is calculated as one molecule in vacuum, in its lowest form found. Molecules are chosen to fill series, and some have never been made.", "series": ["The ions of MF3, in the gas", "The ions of LaX3, in the gas", "The ions of LaFₙ, in the gas", "The ions of LaF₃₋ₙClₙ, in the gas"], "method": {"structure": "The lowest form found of the neutral, a singlet, from starts that the learned potential OrbMol-v2 proposed. It was relaxed in ωB97X-D3(BJ), in PySCF.", "cross_section": "The binary-encounter-Bethe (BEB) model of Kim and Rudd (Phys. Rev. A 50, 3954), a formula with no fitted constant, on the binding and kinetic energies of Hartree–Fock orbitals from PySCF 2.15.1. Those are in def2-TZVP. The level with the largest share (100%) of the orbital that ωB97X-D3(BJ)'s ion lacks is moved to ωB97M-V's vertical ionisation energy, as is any that lies above that, and the others keep Hartree–Fock's energies, which are often too deep. The rates depend strongly on those levels, so they're rougher than the peak. It's the total over all the ions that a collision gives, but leaves out excitation followed by autoionisation. Orbitals of like energies are listed together. Atoms beyond Ne have that basis uncontracted, and SBKJC core potentials, after Huo and Kim (Chem. Phys. Lett. 319, 576). Ionisation from those cores is left out.", "on_G₀W₀'s_levels": "The same sum, on ωB97X-D3(BJ)'s orbitals in that basis, with their binding energies from PySCF's G₀W₀ (density-fitted, by analytic continuation), and with no level moved. Each estimates a band of the photoelectron spectrum, without spin–orbit coupling, though beyond about 20 eV a real band often breaks up into satellites. Levels that DFT puts deeper than 40 eV only keep DFT's energies, and are marked so. A level's make-up is Löwdin's, in the free atoms' orbitals.", "dipole_and_polarisability": "ωB97M-V without its VV10 term, in PySCF, with all electrons in x2c-TZVPPall and diffuse functions. The polarisability is the electronic part alone, from the dipole in small static fields."}, "checks_against_measurements": ["On 1 measured peak cross section of a transition metal's compound, BEB on Hartree–Fock's levels is off by 0.30 Å² (2.0%), but that is too few to judge. BEB on G₀W₀'s levels is off by 9.7%.", "The rates, and the cross sections away from the peak, aren't checked.", "On 23 measured first photoelectron bands of transition metals' compounds (mostly closed shells), G₀W₀ is off by a mean of 0.25 eV (2.6%) and at most 0.7 eV, which passes the limit of 5% that was set beforehand. Their deeper levels aren't checked.", "On 16 measured polarisabilities (of hydrides, halides, three metallocenes and OsO4), ωB97M-V is off by a mean of 0.31 Å³ (3.6%), which passes the limit of 6% that was set beforehand, as do its trends. It had no case like this one, so this counts as unchecked."], "doubts": ["Some of these results are doubtful; see the notes after them."], "vertical_ionisation_energy_eV": {"ωB97M-V": 12.73, "PBE0-D3(BJ)": 12.15, "r²SCAN-D4": 11.63, "B2GP-PLYP-D3(BJ)": 13.28, "CCSD(T)": 12.98}, "Hartree–Fock_orbitals_[binding_eV,kinetic_eV,electrons]": [[14.8, 82.9, 4, "moved to the ionisation energy"], [15.4, 80.6, 4], [15.7, 77.4, 4], [16.1, 77.8, 6], [28.2, 33.2, 4], [28.7, 25.2, 2], [40.4, 101.4, 6], [49.6, 18.5, 2], [713.1, 1013.4, 6]], "BEB_cross_section_Å²": {"15 eV": 0.183, "20 eV": 1.33, "30 eV": 3.4, "50 eV": 5.87, "70 eV": 6.94, "100 eV": 7.42, "200 eV": 6.72, "500 eV": 4.38, "1000 eV": 2.77}, "its_peak": {"eV": 108, "Å²": 7.43}, "BEB_rate_coefficient_for_Maxwellian_electrons_m³_per_s": {"kT = 2 eV": {"value": 3.4e-17, "with_the_methods'_highest_and_lowest_ionisation_energies": [2.8e-17, 5.5e-17]}, "kT = 3 eV": {"value": 4.7e-16, "with_the_methods'_highest_and_lowest_ionisation_energies": [4.2e-16, 6.3e-16]}, "kT = 5 eV": {"value": 4.6e-15, "with_the_methods'_highest_and_lowest_ionisation_energies": [4.3e-15, 5.4e-15]}, "kT = 10 eV": {"value": 3.3e-14, "with_the_methods'_highest_and_lowest_ionisation_energies": [3.2e-14, 3.6e-14]}}, "on_G₀W₀'s_levels": {"G₀W₀_levels_[binding_eV,kinetic_eV,electrons,make-up]": [[12.9, 84.9, 4, "94% F 2p"], [13.4, 82.1, 4, "98% F 2p"], [13.8, 78.6, 6, "92% F 2p"], [14.1, 75.7, 4, "88% F 2p"], [26.0, 37.4, 4, "84% La 5p"], [26.9, 25.7, 2, "98% La 5p"], [34.7, 99.6, 6, "87% F 2s"], [44.7, 17.8, 2, "97% La 5s", "DFT's"], [671.7, 1012.9, 6, "100% F 1s", "DFT's"]], "BEB_cross_section_Å²": {"15 eV": 0.464, "20 eV": 2.06, "30 eV": 4.45, "50 eV": 7.19, "70 eV": 8.29, "100 eV": 8.71, "200 eV": 7.74, "500 eV": 4.98, "1000 eV": 3.13}, "its_peak": {"eV": 102, "Å²": 8.71}, "BEB_rate_coefficient_for_Maxwellian_electrons_m³_per_s": {"kT = 2 eV": 6.2e-17, "kT = 3 eV": 7.8e-16, "kT = 5 eV": 6.8e-15, "kT = 10 eV": 4.4e-14}, "agreement": "Its first level, at 12.88 eV, is 1% above ωB97M-V's vertical ionisation energy without its spin–orbit shift. Its peak is 17% above that on Hartree–Fock's levels, and its rate at kT = 3 eV is 65% above theirs."}, "in_ωB97M-V": {"dipole_moment_D": 3.27, "mean_polarisability_Å³": 5.29}, "atoms_in_ωB97X-D3(BJ)_Å": "La 0.000 0.000 0.000; F -0.238 -0.379 -2.109; F 1.758 1.093 0.605; F -0.719 -1.521 1.349", "notes_on_the_results": {"doubts": ["In B2GP-PLYP-D3(BJ), LaF3⁺ at the neutral's structure slid away from the electronic state that it started in."]}, "run_times": ["ωB97X-D3(BJ) relaxations of a neutral species, with its vibrations, and its single points in four functionals and with spin–orbit coupling, and its ions at that structure, its Hartree–Fock orbitals and its dipole in small fields, in PySCF (4 atoms): 311 s on 4 vCPUs (AMD EPYC).", "ωB97X-D3(BJ) single points of a neutral and its cation, with the neutral's Hartree–Fock orbitals and G0W0 levels, in PySCF (4 atoms): 19 s on 4 vCPUs (AMD EPYC)."]}